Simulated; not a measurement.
{"kind": "the pinning of a ferroelectric domain wall by a point defect", "material": "LiNbO₃", "phase": "the lithium niobate structure (R3c, on hexagonal axes), whose non-polar parent is R-3c", "condition": "on its own relaxed lattice", "wall": "180° wall on (11-20), the Y wall", "defect": "W in place of Nb, with a charge of +1", "site": "at (0, 0, 0) of the non-polar parent's rhombohedral cell", "method": "Plane-wave PAW DFT at 0 K, with no applied field and no zero-point energy, in our DFT code, whose builds are named with the runs below. The main method is r²SCAN+rVV10, on whose forces the structures were relaxed. The periodic cell has 220 sites and two walls, and is 28 Å long. Its vectors are held at the clean cell's, midway through a step. The defect repeats every 8.9 Å along the wall, one to 82 Å², and every energy is for that area. A uniform background balances its charge, with no correction. Its images make a charged sheet, whose field can attract a wall that is more polarisable than a domain. One wall was put at 4 places, 2.6 Å apart. At each, the defect began on its own site, wherever the switching had carried that, and its diffusion wasn't searched. Deep in a domain the defect lies 9.0 Å or more from either wall. Each time DFT relaxed it, the learned potential PET-MAD then relaxed 11 shaken copies, and DFT tried the lowest other forms that it found, and those from the wall's other places, if any. A wall's stated distance leaves out any slide or lean of under a fifth of a step. At its lowest place, the host's moves and any empty site count from a clean cell whose wall lies only about there, which can shift them by 0.1 Å or more. A climbing elastic band joins each place to the next. It began on the clean wall's path, and on another too where PET-MAD found a lower one from other orders of the moving rows. The values in r²SCAN, PBEsol, LDA and HSE06 are single points on the main method's structures, stretched to each one's own lattice, which tend to agree better than separate relaxations would. A step has separate humps for Li's and Nb's crossings, and the LDA's higher one can differ from the main method's, so no barrier is given in the LDA, and its energies at the bands' tops may lie under its own tops. Our DFT code's energies are on a shifted 2×2×1 k-mesh, at a cutoff of 540 eV (510 in HSE06). Its search for lower electronic states was on for each of those points, which were closed shells, without spin.", "numerical_checks": "For 55 cases in AlN, GaN and ZnO, a cell of 1.5 or 2 times the area, with longer columns, changed 54 bindings by 0.012 eV on average (7% of their mean size, and 0.15 eV at most, though some under 0.04 eV rose by half or more), and one by 0.22 eV, or 46% (GaN's N vacancy with a charge of +3, which took another form in the wider cell). But the barrier through the defect, less the clean wall's, fell in 46 of the 47 that have one, on average by about 100% of its mean size, and in nine enough to change its sign. For three defects in PbTiO₃, at 2.25 times the area, those two changes were 27% and 87%. For six at HfO₂'s Pbca wall, at twice the area, they were 7% and 104%, and for a charged vacancy the second changed sign. At another of HfO₂'s (010) walls three bindings fell by 8 to 38%, most for a charged vacancy that had held the wall partway through a step. So barriers, and such bindings, hold only for the cell that is named. Other walls of fluorites, and the niobates, hadn't been compared so. In 16 cases VASP's bindings on the same structures differed by 4% on average. Three times as many shaken copies changed none of 15 defects in AlN, HfO₂ and PbTiO₃ by over 1 meV, but shakes can miss a lower form altogether. Only fluorites can have had such starts, and the method says if they did. ", "series": ["The 180° wall on (11-20), the Y wall, in LiNbO₃, on its own relaxed lattice, with a defect at (0, 0, 0) of the non-polar parent's rhombohedral cell, in a supercell of 220 sites, changing the defect"], "lab_check": "No measured barrier or binding energy was found, nor any directly measured wall energy, so those are unchecked. The main method met all three marks on walls' structure, which were set beforehand. Across LiNbO₃'s Y wall Nb's shift changes by 55.5 pm, against an imaged 55 (1% more), and goes from −90% to +90% in 4.8 Å, against 2.6 to 5.2 (arXiv:1807.06525). The Y wall is 11% lower than the X wall, and is the one that real domains favour (as quoted in arXiv:1611.02059).", "frame": "The wall lies in the xy plane, with the domain A above it and B below, and a step moves it upwards, so that B grows. From the non-polar parent, A's cations are shifted against its anions towards +x, and B's towards −x, and at a 90° wall both towards +z as well. A row is a line of atoms along x.", "meanings": "The binding energy is how far the lowest of the wall's places lies below the defect deep in the domain that it prefers. It's about zero or negative for a defect that repels the wall. The highest climb is the largest rise from any place to a later one as the wall passes, where steps beyond those calculated are taken to have the clean barrier.", "binding_energy_eV": {"r²SCAN+rVV10": 0.0, "r²SCAN": 0.003, "PBEsol": 0.002, "LDA": -0.004, "HSE06": 0.006}, "energy_deep_in_B_less_that_deep_in_A_eV": {"r²SCAN+rVV10": 0.0, "r²SCAN": -0.002, "PBEsol": -0.002, "LDA": 0.0, "HSE06": -0.004}, "clean_wall's_barrier_eV": {"r²SCAN+rVV10": 0.212, "r²SCAN": 0.214, "PBEsol": 0.172}, "barrier_of_the_step_through_the_defect_upwards_and_downwards_eV": {"r²SCAN+rVV10": [0.236, 0.235], "r²SCAN": [0.227, 0.225], "PBEsol": [0.194, 0.193], "HSE06": [0.218, 0.215]}, "highest_climb_to_pass_the_defect_upwards_and_downwards_eV": {"r²SCAN+rVV10": [0.236, 0.236], "r²SCAN": [0.227, 0.225], "PBEsol": [0.194, 0.193], "HSE06": [0.225, 0.229]}, "as_the_wall_passes": {"states": ["defect deep in A", "wall 3.9 Å below the defect", "top of band 1", "wall 1.3 Å below the defect", "top of band 2", "wall 1.3 Å above the defect", "top of band 3", "wall 3.8 Å above the defect", "defect deep in B"], "energies_eV": {"r²SCAN+rVV10": [0.0, 0.013, 0.184, -0.001, 0.236, 0.0, 0.185, 0.014, 0.0], "r²SCAN": [0.0, 0.011, 0.183, -0.004, 0.223, -0.002, 0.183, 0.01, -0.002], "PBEsol": [0.0, 0.008, 0.146, -0.003, 0.191, -0.002, 0.148, 0.009, -0.002], "LDA": [0.0, 0.013, 0.129, 0.004, 0.199, 0.004, 0.131, 0.017, 0.0], "HSE06": [0.0, 0.008, 0.182, -0.009, 0.208, -0.006, 0.182, 0.006, -0.004]}}, "in_r²SCAN+rVV10": {"clean_wall_energy_mJ_per_m2": 174, "single_domain": {"lattice_Å": {"a": 5.117, "c": 13.838}, "change_of_polarisation_as_the_wall_passes_by_Berry_phases_µC_per_cm2": 165.4}, "deep_in_A": {"W in place of Nb": {"distances_to_the_nearest_counter_ions_Å": [1.82, 1.82, 1.82, 2.04, 2.05, 2.05], "Bader_charge": 3.15}, "furthest_move_of_a_host_atom": "O, by 0.11 Å"}, "deep_in_B": {"W in place of Nb": {"distances_to_the_nearest_counter_ions_Å": [1.82, 1.82, 1.82, 2.04, 2.05, 2.06], "Bader_charge": 3.15}, "furthest_move_of_a_host_atom": "O, by 0.11 Å"}, "at_the_lowest_of_the_wall's_places": {"W in place of Nb": {"distances_to_the_nearest_counter_ions_Å": [1.82, 1.83, 1.87, 1.92, 2.06, 2.09], "Bader_charge": 3.16}, "furthest_move_of_a_host_atom": "Nb, by 0.11 Å"}}, "from_the_last_filled_level_to_the_first_empty_one_on_the_k-mesh_deep_in_A_deep_in_B_and_at_the_lowest_place_eV": {"r²SCAN+rVV10": [3.62, 3.61, 3.46], "HSE06": [4.6, 4.6, 4.43], "with_the_walls_and_no_defect": {"r²SCAN+rVV10": 3.61, "HSE06": 4.6}}, "structure_in_r²SCAN+rVV10": {"about": "The atoms within 3.9 Å of the defect at the lowest of the wall's places, in Å from it.", "atoms": ["W 0.000 0.000 0.000", "O 0.915 1.470 -0.565", "O 1.004 -1.268 -0.857", "O 0.870 -0.165 1.643", "O -1.270 0.178 -1.435", "O -1.327 -1.396 0.717", "O -1.331 1.266 0.995", "Li -2.966 0.011 0.082", "Li 0.477 1.512 -2.555", "Li -0.718 2.954 0.137", "Li -0.678 -1.408 2.630", "Li 1.655 -2.929 0.058", "Li 1.591 1.499 2.605", "Li -1.901 -1.449 -2.498", "O 0.918 -2.875 1.938", "O -1.168 2.917 -1.815", "O 0.892 3.130 1.606", "O 1.161 -0.131 -3.443", "O -1.278 -3.084 -1.540", "Nb 2.165 -1.514 -2.601", "Nb -2.332 -2.895 0.100", "O 3.199 1.639 1.050", "O 3.247 -1.646 0.995", "Nb -2.281 1.525 2.620", "Nb 2.326 -1.450 2.641", "Nb 2.296 3.051 0.133", "Li 3.873 0.013 0.128", "Nb -2.536 1.489 -2.524", "O 3.428 -0.014 -1.818", "O -1.418 0.182 3.616"]}, "run_times": ["r²SCAN+rVV10 relaxation of the unit cell in our DFT code, with starts or steps proposed by the learned potential PET-MAD, and its Berry phases (10 atoms): 77 s on 8 vCPUs (AMD EPYC).", "r²SCAN+rVV10 relaxations and elastic bands of a clean wall in our DFT code, with starts or steps proposed by the learned potential PET-MAD (110 atoms): 1,343 s on 8 vCPUs (AMD EPYC).", "r²SCAN+rVV10 single points in our DFT code, with a search for lower electronic states, 3 runs (110 to 220 atoms): 279 to 1,162 s each on 16 vCPUs (AMD EPYC).", "r²SCAN+rVV10 relaxations and elastic bands of the clean wall in the defect's cell, in our DFT code, with starts or steps proposed by the learned potential PET-MAD (220 atoms): 1,283 s on 32 vCPUs (AMD EPYC).", "r²SCAN+rVV10 relaxations of the defect with the wall at one place, in our DFT code, with starts or steps proposed by the learned potential PET-MAD, 6 runs (220 atoms): 233 to 812 s each on 16 vCPUs (AMD EPYC, Intel Xeon).", "r²SCAN+rVV10 relaxations in our DFT code, where the defect's forms at the wall's places differed, from each other's: 7 s on 16 vCPUs (Intel Xeon).", "r²SCAN+rVV10 elastic bands of one step of the wall, in our DFT code, with starts or steps proposed by the learned potential PET-MAD, 3 runs (220 atoms): 1,479 to 2,230 s each on 16 vCPUs (AMD EPYC, Intel Xeon).", "r²SCAN relaxation of the unit cell in our DFT code, with starts or steps proposed by the learned potential PET-MAD, and its Berry phases (10 atoms): 94 s on 8 vCPUs (AMD EPYC).", "r²SCAN single points in our DFT code, with a search for lower electronic states, 2 runs (220 atoms): 487 to 3,343 s each on 16 vCPUs (AMD EPYC, Intel Xeon).", "PBEsol relaxation of the unit cell in our DFT code, with starts or steps proposed by the learned potential PET-MAD, and its Berry phases (10 atoms): 50 s on 8 vCPUs (AMD EPYC).", "PBEsol single points in our DFT code, with a search for lower electronic states, 2 runs (220 atoms): 149 to 686 s each on 16 vCPUs (AMD EPYC, AMD EPYC 9755).", "LDA relaxation of the unit cell in our DFT code, with starts or steps proposed by the learned potential PET-MAD, and its Berry phases (10 atoms): 43 s on 8 vCPUs (AMD EPYC).", "LDA single points in our DFT code, with a search for lower electronic states, 2 runs (220 atoms): 140 to 519 s each on 16 vCPUs (AMD EPYC, Intel Xeon).", "HSE06 relaxation of the unit cell in our DFT code, with starts or steps proposed by the learned potential PET-MAD (10 atoms): 138 s on 8 vCPUs (AMD EPYC).", "HSE06 single points in our DFT code, with a search for lower electronic states (220 atoms): 99 s on one H200.", "HSE06 single points in our DFT code, with a search for lower electronic states (220 atoms): 162 s on one H100."]}